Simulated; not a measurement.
{"formula": "MgIr2Sn", "space_group": "P4/mmm", "property": "optical response and colour of a metal", "method": {"name": "r²SCAN", "program": "dft", "known_error": "In our tests on 21 metals, its reflectance near 633 nm missed the measured one by 4 percentage points in the median, but by 19 to 28 in copper, TiN and AuAl₂, and in an earlier test by 38 in VN."}, "notes": ["The spectrum is that of independent particles, without local fields or spin–orbit coupling. The free electrons' damping isn't calculated, but taken as 0.1 eV. The transitions between bands are smeared by 0.1 eV, and their lifetimes, which would smooth peaks and dips, are left out.", "A reflectance is a flat surface's at normal incidence, and the colour is that of its mirror reflection in daylight. They and ε are means over polarisations. The film is free-standing and has that mean ε, and the sunlight is AM1.5G. The sphere is far smaller than the wavelength, and a value for a range is a mean over photon energy.", "The lowest plasmon is taken as the first energy at which ε₁ rises through zero with an ε₂ under 2, or under 5 if that zero is sharp. The strongest peak of energy loss can lie far higher. Over 8 eV ε₁ often grazes zero, so the plasmon can be many eV wide, and another zero could have counted. Its energy hasn't been tested against measurement."], "caution": "The crystal's structure or ground state is in some doubt; see the notes after the results.", "values": {"unscreened_plasma_energy_of_free_electrons_eV": 4.29, "least_unscreened_plasma_energy_over_polarisations_eV": 3.82, "polarisation_of_plasmon_and_onset": "across c", "lowest_plasmon_eV": 17.79, "interband_onset_eV": null, "reflectance_percent": {"450 nm": 46, "550 nm": 49, "633 nm": 50, "650 nm": 50}, "permittivity_at_633_nm": {"ε1": 1.1, "ε2": 17}, "interband_ε2": {"0.5 eV": 34, "0.75 eV": 32, "1 eV": 31, "1.25 eV": 25, "1.5 eV": 22, "2 eV": 16, "3 eV": 12, "5 eV": 8.1}, "colour_CIELAB": {"L*": 75, "a*": 0, "b*": 3, "C*": 3}, "sunlight_absorbed_by_an_opaque_piece_percent": 45, "daylight_through_a_10_nm_film_percent": 28, "width_of_hyperbolic_range_eV": 0.0, "absorption_of_a_small_sphere_in_water_um2_per_um3": {"400 to 700 nm": 17, "700 to 1350 nm": 5.9}, "mean_interband_ε2_from_800_to_2500_nm": 28}, "structure": {"cell": {"a": 3.205, "c": 6.168}, "sites": [["Mg", "1a", 0, 0, 0], ["Ir", "2h", 0.5, 0.5, 0.2514], ["Sn", "1b", 0, 0, 0.5]], "relaxed_in": "r²SCAN", "starting_structure": "a calculated one from the Open Quantum Materials Database"}, "ground_state": {"method": "r²SCAN", "program": "dft", "energy_above_hull_meV_per_atom": 108, "magnetic_order": "none"}, "notes_on_the_results": {"notes": ["The free electrons' plasma energy is 4.29 eV (4.5 across c and 3.8 along c). The plasmon is given for light polarised across c, where the crystal conducts best. That polarisation's ε₁ first rises through zero at 2.03 eV, but with an ε₂ of 17 that is too damped to count as a plasmon. The lowest zero that is sharp, or has little loss, is the plasmon at 17.79 eV.", "Up to 8 eV, the mean ε₂ of the transitions between bands has a local peak of 11 at 7.1 eV. For light polarised across c, the ε₂ of the transitions between bands is already over 1 at 0.3 eV, the lowest energy that is looked at, so no onset is given. A clear window, in which it stays under 1 just above the plasmon, is looked for only where the plasmon lies under 5 eV.", "At 633 nm, by axis, ε is −0.31 + 17i across c and 4.0 + 15i along c. Depending on the polarisation, it reflects 52% across c and 46% along c, a contrast of 6 points.", "The absorption of a small sphere of it in water has no strong, clear peak between 0.5 and 5 eV, but rises to 42 μm² per μm³ by 5 eV. The sphere's plasmon needs ε₁ near −3.5 and a small ε₂.", "From 0.75 eV to 2.02 eV, ε₁ is negative for one polarisation and positive for another, and that is the widest of several such stretches. But to count as hyperbolic it has to be larger in size than ε₂ in both, and no such range is 0.05 eV wide. Within that stretch it comes nearest at 0.94 eV, where ε is −8.4 + 36i across c and 5.1 + 29i along c.", "The remaining notes are on the crystal's structure and ground state.", "Another structure of this formula, one from the Materials Project in space group Fm-3m, lies 90 meV per atom below the crystal."]}, "run_times": {"this_property": ["r²SCAN single point with independent-particle optics (4 atoms, 968 k-points, 484-point k-mesh for the optics, 60 bands, k·p interpolation between the k-points): 58 s on 4 vCPUs (Intel Xeon)."]}}